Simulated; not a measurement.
{"formula": "PtAu4", "space_group": "Cmmm", "property": "electric field gradients and quadrupole couplings", "method": {"name": "r²SCAN", "program": "dft", "known_error": "These runs use's own PAW data, which differ from the ground state's."}, "notes": ["The gradients are for atoms at rest. Vzz is the tensor's principal value of largest size. A coupling is the size of eQVzz/h, for the isotope's tabulated quadrupole moment Q (Stone, IAEA, INDC(NDS)-0833, 2021). A site's number counts its element's sites in the structure's order.", "Spin–orbit coupling is left out, which can move the gradients at and beside Pt and Au. In our tests it moved some heavy elements' by next to nothing, and Bi's in Bi₂Se₃ by over half.", "We haven't compared a gradient at Pt with measurement, so the known error doesn't cover it.", "The remaining notes are on the crystal's structure and ground state.", "Another structure of this formula, one from Alexandria in space group I4/m, lies 43 meV per atom below the crystal."], "caution": "Some of these results are doubtful; see the notes after them.", "values": {"sites": {"Pt": {"Vzz_1e21_V_per_m2": -1.52, "asymmetry": 0.39}, "Au1": {"Vzz_1e21_V_per_m2": 2.79, "asymmetry": 0.03, "Vzz_axis": "along c (towards a neighbouring Au)", "isotope": "197Au", "quadrupole_coupling_size_MHz": 36.9, "highest_NQR_line_MHz": 18.5}, "Au2": {"Vzz_1e21_V_per_m2": 7.02, "asymmetry": 0.15, "Vzz_axis": "along b (towards a neighbouring Au)", "isotope": "197Au", "quadrupole_coupling_size_MHz": 92.8, "highest_NQR_line_MHz": 46.6}}}, "structure": {"cell": {"a": 4.017, "b": 15.483, "c": 2.819}, "sites": [["Pt", "2a", 0, 0, 0], ["Au", "4i", 0, 0.1895, 0], ["Au", "4j", 0, 0.4051, 0.5]], "relaxed_in": "r²SCAN", "starting_structure": "a calculated one from the Alexandria database"}, "ground_state": {"method": "r²SCAN", "program": "dft", "energy_above_hull_meV_per_atom": 66, "magnetic_order": "none"}, "notes_on_the_results": {"notes": ["By Löwdin's projections in the DFT code, Au1's d orbitals hold 9.76 electrons, and dxy + dx²−y² − (dxz + dyz)/2 − dz² is −0.01, with z along the axis of Vzz; Au2's d orbitals hold 9.73 electrons, and dxy + dx²−y² − (dxz + dyz)/2 − dz² is −0.03, with z along the axis of Vzz. These counts move charge from anions to cations, so they compare only between sites with like neighbours, and to about 0.03 electron. A positive imbalance makes Vzz more positive, but uneven p orbitals, which aren't counted, often outweigh it.", "The gradient at Pt is what is left of large parts that cancel.", "The gradient at Au1 and Au2 is less sure than the known error says. Those of linear gold(I) were 11 to 38% too small, and those of square-planar gold(III) up to 1.9 mm/s off, most of all where the measured one is near zero.", "At Pt, a coarser mesh of k-points may change the gradient by up to a quarter, or by 0.04 × 10²¹ V/m² where it is small."]}, "run_times": {"this_property": ["r²SCAN single point with electric field gradients (5 atoms, 4,410 k-points): 71 s on 4 vCPUs (Intel Xeon).", "r²SCAN single point with electric field gradients on a coarser k-mesh as a check (5 atoms, 2,160 k-points): 23 s on 4 vCPUs (Intel Xeon).", "r²SCAN single point (5 atoms, 960 k-points): 46 s on 4 vCPUs (Intel Xeon).", "Together these used 9.3 vCPU-minutes."]}}